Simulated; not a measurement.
{"formula": "Be2V2O7", "space_group": "C2/c", "property": "refractive index and optical absorption", "method": {"name": "r²SCAN by independent particles, moved to HSE06's gap, without excitons, local fields, phonons or spin–orbit coupling", "program": "dft", "known_error": "In our tests on 54 crystals with direct gaps over 1.2 eV, it missed the refractive index measured below the gap by 3% on average, while Abbe numbers were about a quarter too high, and absorption near the edge was often only half the measured."}, "notes": ["The onsets share the error of HSE06's gap. In our tests on 35 oxides of early transition metals to which it gave over 4 eV, HSE06's gap was always wider than the measured one, mostly an edge of absorption, by 1.0 eV on average.", "Coordinates of k are in the reciprocal axes of the conventional cell.", "The remaining notes are on the crystal's structure and ground state.", "In our tests on thirteen oxides of pentavalent V, the gap in r²SCAN was from 13% narrower than the measured one to 30% wider, and more often wider."], "caution": "The crystal's structure or ground state is in some doubt; see the notes after the results.", "values": {"refractive_index_at_long_wavelengths": 2.03, "electronic_permittivity": 4.11, "refractive_index_at_589_nm": 2.09, "refractive_index_at_589_nm_by_polarisation": {"at 3° from c": 2.07, "along b": 2.08, "nearly perpendicular to the bc plane": 2.13}, "birefringence_at_long_wavelengths": 0.052, "birefringence_at_589_nm": 0.06, "abbe_number": 21, "onset_of_direct_absorption_at_1_per_μm_eV": 4.44, "onset_above_band_gap_eV": 0.05, "onset_of_direct_absorption_at_10_per_μm_eV": 4.54, "direct_absorption_at_589_nm_per_μm": 0, "efficiency_of_an_ideal_solar_cell_0.5_μm_thick_by_direct_absorption_percent": 0.0}, "structure": {"cell": {"a": 7.275, "b": 7.766, "c": 9.525, "beta": 109.8}, "sites": [["Be", "8f", 0.143, 0.1431, 0.4413], ["V", "8f", 0.2268, 0.2101, 0.7893], ["O", "4e", 0, 0.681, 0.25], ["O", "8f", 0.0869, 0.1739, 0.1004], ["O", "8f", 0.2082, 0.0238, 0.8701], ["O", "8f", 0.2377, 0.3163, 0.3819]], "relaxed_in": "r²SCAN", "starting_structure": "a guess, made by putting other elements into another crystal's structure, and relaxing or resizing it with learned potentials"}, "ground_state": {"method": "r²SCAN", "program": "dft", "energy_above_hull_meV_per_atom": 39, "magnetic_order": "none"}, "notes_on_the_results": {"notes": ["Every transition is moved up by 1.18 eV, which makes the least direct gap 4.44 eV, as in HSE06. The band gap in HSE06 is 4.39 eV, and without phonons nothing is absorbed between the two.", "The transition across r²SCAN's least direct gap, at a point near k = (0.23, 0, −0.35), is weak: its Kane energy 2|p|²/m is 0.15 eV, as a mean over polarisations. The first transition at that point whose mean Kane energy is 1 eV or more lies 2.27 eV higher.", "Some polarisation reaches 1 per μm at 4.44 eV, and at 4.53 eV all of them do, a spread of 0.09 eV. The first polarisation lies at 7° from c and the last at 33° from a, 70° apart.", "Up to 11 eV, the mean ε₂, smoothed by 0.1 eV, has peaks of 6.0 at 5.6 eV, 5.3 at 7.2 eV and 4.6 at 8.8 eV.", "The remaining notes are on the crystal's structure and ground state.", "Learned potentials relaxed some other structures of this formula and put them higher, and DFT didn't calculate them, so one may still be lower."]}, "run_times": {"this_property": ["HSE06 single point with band energies (22 atoms, 30 k-points, bands at 7 k-points): 32 s on 16 vCPUs (Intel Xeon).", "r²SCAN single point with independent-particle optics (22 atoms, 60 k-points, 151 bands, k·p interpolation between the k-points): 3.2 min on 4 vCPUs (Intel Xeon).", "r²SCAN single point with independent-particle optics (22 atoms, 60 k-points, 1 k-point for the optics, 53 empty bands): 41 s on 4 vCPUs (Intel Xeon).", "Together these used 24 vCPU-minutes."]}}